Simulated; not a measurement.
{"formula": "Pa3Sb4", "space_group": "I-43d", "property": "phonon-limited electrical resistivity", "method": {"name": "An attempt at harmonic phonons and their coupling to the electrons by linear response in r²SCAN, without spin–orbit coupling, and then at the Boltzmann equation, whose result our own script scales to the converged plasma energy", "program": "dft", "known_error": "In our tests it gave 0.35 to 1.6 times the measured resistivities of 37 compounds, and typically 0.85 times, but no crystal in those tests has f electrons among its bands."}, "notes": ["r²SCAN treats the f electrons of Pa as ordinary band electrons, which is wrong where they are nearly localised. Their repulsion, which is left out, makes them heavier and scatters the carriers, so the real resistivity may be several times higher. Spin–orbit coupling is left out, which may matter with Pa.", "The second relaxation and the linear response have no dispersion forces.", "The remaining notes are on the crystal's structure and ground state.", "Few compounds of Pa have been made, so a missing competing phase is likelier than usual.", "A partly filled 5f shell has several states in r²SCAN, and a calculation can end in one that is up to 0.1 eV per atom above the lowest, with another gap and another ranking of the magnetic orders. In our tests, r²SCAN's volumes for metals with moments on uranium, plutonium or americium ran from 6% too small to 15% too large.", "The ground state's moments on protactinium are the spins alone, without the orbital moments that spin–orbit coupling brings. The real moments on protactinium, and their order, may be quite different, and in many such metals they vanish.", "DFT can miss strong correlation in the 5f bands of protactinium, so the real states at the Fermi level may be quite different.", "r²SCAN+rVV10 can give a metal moments that are too large, or that the real one lacks, and can choose the wrong order."], "caution": "The crystal's structure or ground state is in some doubt; see the notes after the results.", "values": {"resistivity_300K_microohm_cm": null}, "structure": {"cell": {"a": 9.157}, "sites": [["Pa", "12a", 0.375, 0, 0.25], ["Sb", "16c", 0.0793, 0.0793, 0.0793]], "relaxed_in": "r²SCAN+rVV10", "starting_structure": "a calculated one from the Materials Project"}, "ground_state": {"method": "r²SCAN+rVV10", "program": "dft", "energy_above_hull_meV_per_atom": 0, "magnetic_order": "ferromagnetic"}, "notes_on_the_results": {"notes": ["No value is given. The ground state has moments, which a run in PBEsol didn't keep, and this calculation is of the crystal without them.", "Its Fermi surface has features that are too fine for the mesh. There were 3 runs, in which the phonons' mesh, the k-points and the Fermi surface's mesh stood for supercells of the following widths. At 16, 32 and 95 Å, the Fermi surface wasn't well resolved, and λ was 0.32. At 16, 32 and 127 Å, the same happened. At 16, 32 and 174 Å, the same happened. No larger mesh was tried, by our limits on a calculation's memory and time. The run's numbers follow all the same. They may be far off.", "The DFT code relaxed the crystal again in r²SCAN, where its volume is 0.4% smaller. Linear response gave its harmonic phonons and their coupling to the electrons, on a mesh that stands for a supercell 16 Å wide. The electrons' smearing of 0.4 eV, with which the phonons were calculated, can hide a weak charge-density wave. For the sums over the Fermi surface, the phonons and their coupling were interpolated onto a much denser mesh.", "By the Boltzmann equation, phonons give a perfect crystal 87.6 μΩ cm at 300 K.", "Carriers, in r²SCAN: a plasma energy of 1.70 eV, 2.71 states per eV per atom at the Fermi level, and a root mean square speed of 0.11 × 10⁶ m/s. The density of states is averaged over much less than 0.1 eV, and a mean over that range differs from it.", "Scattering: λ = 0.32, and λ_tr = 0.34 with each collision counted by how much it turns the current. Half of λ_tr comes from phonons under 10.5 meV. The lifetime, by Drude's formula, is 19.4 fs.", "In μΩ cm, the resistivity is 1207 λ_tr over the square of the plasma energy in eV, times 0.98 for how fully 300 K excites the phonons, and times 0.63 for the rest: the current favours the states that scatter least, and the bands change within kT of the Fermi level. With only the temperature and the phonons' excitation changed, as in Ziman's formula, it rises by 0.346% per K at 300 K, and falls to 17.6 μΩ cm at 77 K, where that formula errs high. Half of the resistivity at 77 K comes from phonons under 10.1 meV.", "The mean free path, weighted by the current, is 3.23 nm. A square wire 8 nm wide along an edge of the cubic cell would have 114 μΩ cm, if its walls scatter every electron diffusely. Wires in other directions may differ: in our two tests on cubic metals, they gave up to 7% more in NiAl, and about twice as much in ReO₃.", "By Drude's formula, the resistivity is scaled from the plasma energy on the Fermi surface's mesh to the converged one. The mean free path isn't scaled, and its change with the mesh isn't given. With an eighth of the points on the mesh for the Fermi surface, the resistivity comes out within 1%, and the wire's differs by 1%. The density of states on the mesh for the Fermi surface is 21% above the converged one, so λ is probably about as much too high. The figure that is given for the states at the Fermi level is the converged one, and not the mesh's. These numbers are from the run at 16, 32 and 174 Å.", "The remaining notes are on the crystal's structure and ground state.", "Spin–orbit coupling takes the ground state's density of states at the Fermi level from 1.41 to 1.78 per eV per atom. So large a change may come from a sharp peak, and is then unreliable."]}, "run_times": {"this_property": ["r²SCAN single point, 2 runs (14 atoms): 17 s (3×3×3 k-mesh) and 57 s (7×7×7 k-mesh) on 4 vCPUs (Intel Xeon).", "r²SCAN relaxation (14 atoms, 5×5×5 k-mesh, 4 steps): 17 s on 16 vCPUs (Intel Xeon).", "r²SCAN DFPT electron–phonon coupling with its ground state, Boltzmann resistivity and Eliashberg equations, 3 runs (14 atoms, 4×4×4 k-mesh, 2×2×2 q-mesh): from 28 min (16×16×16 fine k- and q-mesh) to 38 min (22×22×22 fine k- and q-mesh) on 60 vCPUs (Intel Xeon), summing to 94 min.", "Together these used 94 vCPU-hours."]}}